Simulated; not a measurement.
{"formula": "BaPt2Sn", "space_group": "Pnma", "property": "orbital make-up of the electronic states", "method": {"name": "r²SCAN, with Löwdin's projections of the states", "program": "our DFT code", "known_error": "In our tests on 61 crystals, our DFT code and VASP agreed within 0.05 eV on a centre and 1 point on a share nine times in ten, but another choice of orbitals often changes a share by 10 to 60% of itself, and typically moves a centre by 0.1 eV, or by 0.3 for an early metal's d and 0.7 for a metal's p."}, "notes": ["Our DFT code projects the states on free atoms' orbitals, made orthogonal by Löwdin's method, and our own script averages over energy, so counts and shares are approximate.", "A shell's centre is the mean energy of the middle 80% of its filled states, over all its element's atoms, and its marks are the means around their 10% and 90% points. Its count includes its share of the bonds, so a formally empty shell has one too.", "Energies are from the Fermi level, and states are counted down to −12 eV, or −17 for Ba 5p, Sn 5s and Sn 5p. A shell may have gaps between its marks, so its centre is a mean and needn't be a level. Weight in a distant band can pull a mark far out, and the centre too.", "Densities of states are of both spins, and are converged to about 5%, except beside narrow peaks and in dips. Those at the Fermi level are averaged over about 0.1 eV, so beside a steep edge they take in its tail.", "The rest of the states lies in shells that aren't named, such as most elements' outer s, or in no orbital, as between the atoms. Most metals' empty p shells aren't projected on, so their neighbours' counts and shares take in part of that weight.", "The empty d shell of Ba is projected on for the shares, and not for the counts.", "The d shell of Ba is wide enough to take in part of the neighbours' states, so its weight at the Fermi level can be too high.", "These states are calculated without spin–orbit coupling, which would split Ba 5p, Pt 5d and Sn 5p."], "structure": {"cell": {"a": 8.036, "b": 4.443, "c": 11.225}, "sites": [["Ba", "4c", 0.1353, 0.25, 0.1288], ["Pt", "4c", 0.1654, 0.25, 0.8098], ["Pt", "4c", 0.194, 0.25, 0.4234], ["Sn", "4c", 0.4874, 0.25, 0.8871]], "relaxed_in": "r²SCAN", "starting_structure": "a calculated one from the Alexandria database"}, "values": {"filled_shells": {"Ba 5p": {"electrons_per_atom": 6.0, "centre_eV": -13.52, "lower_mark_eV": -13.7, "upper_mark_eV": -13.0}, "Pt 5d": {"electrons_per_atom": 9.2, "centre_eV": -3.03, "lower_mark_eV": -4.6, "upper_mark_eV": -1.7}, "Sn 5s": {"electrons_per_atom": 1.5, "centre_eV": -7.83, "lower_mark_eV": -9.7, "upper_mark_eV": -2.0}, "Sn 5p": {"electrons_per_atom": 2.7, "centre_eV": -3.68, "lower_mark_eV": -6.5, "upper_mark_eV": -0.7}}, "states_at_the_fermi_level_per_eV_per_atom": 0.51, "mean_states_per_eV_per_atom_in_ranges_from_the_fermi_level": {"−1.5 to 0 eV": 0.39, "−0.3 to 0 eV": 0.4, "0 to 0.3 eV": 0.46, "0 to 1.5 eV": 0.51}, "shares_at_the_fermi_level_percent": {"Sn 5p": 30, "Pt 5d": 25, "Ba 5d": 20, "Sn 5s": 3, "the rest": 21}, "states_at_the_fermi_level_per_eV_per_atom_of_its_element": {"Ba 5d": 0.41, "Pt 5d": 0.26, "Sn 5s": 0.067, "Sn 5p": 0.61}}, "ground_state": {"method": "r²SCAN", "program": "our DFT code", "energy_above_hull_meV_per_atom": 26, "magnetic_order": "none"}, "notes_on_the_results": {"notes": ["Within 1.5 eV of the Fermi level the density of states, per eV and atom and averaged over about 0.1 eV, is highest (0.70) at the lower end of that range. Within 1.5 eV of the Fermi level it is lowest (0.28) at −1.30 eV."]}, "run_times": {"this_property": ["Our DFT code, r²SCAN single point with density of states, 2 runs (16 atoms, 160 k-points, 720-point k-mesh for the density of states): 99 s to 1.8 min each on 16 vCPUs (Intel Xeon).", "Of these, the runs added for the analysis of the shells (methods run: r²SCAN) used 29 vCPU-minutes.", "Of these, the runs added for the analysis of the Fermi level (methods run: r²SCAN) used 26 vCPU-minutes.", "A calculation may also rest on runs that weren't added for it."]}}